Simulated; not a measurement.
{"formula": "Mg5In5Ga2", "space_group": "C2/m", "property": "plasma frequency and Fermi velocity", "method": {"name": "r²SCAN", "program": "The DFT code and BoltzTraP2 26.3.1", "known_error": "In our tests on 28 metals, its plasma frequencies missed the measured ones by 13% in the median and were mostly too high, most of all in the magnets Fe and FeSn, at 1.7 and 2.6 times the measured."}, "notes": ["BoltzTraP2 interpolated the bands from 14080 irreducible k-points. The sums over the Fermi surface are at 300 K, without spin–orbit coupling. The plasma frequency is Drude's, unscreened. All electrons are taken to have one mean free path λ, which isn't calculated. Correlations that make electrons heavier are left out."], "structure": {"cell": {"a": 13.802, "b": 4.414, "c": 9.805, "beta": 117.71}, "sites": [["Mg", "2a", 0, 0, 0], ["Mg", "4i", 0.0813, 0, 0.7425], ["Mg", "4i", 0.2522, 0, 0.2667], ["In", "2d", 0, 0.5, 0.5], ["In", "4i", 0.331, 0, 0.9986], ["In", "4i", 0.4111, 0, 0.7411], ["Ga", "4i", 0.1647, 0, 0.5005]], "relaxed_in": "r²SCAN", "starting_structure": "a calculated one from the Alexandria database"}, "values": {"plasma_frequency_eV": 6.75, "rms_fermi_velocity_1e5_m_per_s": 10.1, "resistivity_times_mean_free_path_1e-16_ohm_m2": 11.6, "lowest_plasma_frequency_eV": 6.26, "highest_plasma_frequency_eV": 7.05, "resistivity_times_mean_free_path_along_best_axis_1e-16_ohm_m2": 10.8, "resistivity_times_mean_free_path_along_worst_axis_1e-16_ohm_m2": 13.5}, "ground_state": {"method": "r²SCAN", "program": "dft", "energy_above_hull_meV_per_atom": 62, "magnetic_order": "none"}, "notes_on_the_results": {"notes": ["The plasma frequency is 7.05 eV along [10−1], 6.91 along b and 6.26 at 20° from [101], with a root mean square of 6.75. On their own k-mesh, these sums have 0.38 states per eV and atom at the Fermi level.", "The resistivity times λ is 10.8 × 10⁻¹⁶ Ω m² along b, 11.0 at 19° from a and 13.5 at 19° from the normal to the ab plane, with a harmonic mean of 11.6."]}, "run_times": {"this_property": ["r²SCAN single point with band energies, 19 runs (12 atoms, 189 k-points): from 11 s (bands at 85 k-points) to 69 s (bands at 2,012 k-points) on 16 vCPUs (AMD EPYC), summing to 15 min.", "BoltzTraP2, band interpolation and Boltzmann transport, 4 runs (12 atoms, 8 bands): from 8 s (85 irreducible k-points) to 26 s (1,667 irreducible k-points) on 4 vCPUs (AMD EPYC), summing to 63 s.", "BoltzTraP2, band interpolation and Boltzmann transport, 2 runs (12 atoms, 8 bands): 1.7 min (4,912 irreducible k-points) and 12 min (14,080 irreducible k-points) on 32 vCPUs (AMD EPYC).", "Together these used 11 vCPU-hours."]}}